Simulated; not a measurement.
{"formula": "Rb3SiH7", "space_group": "P4/mbm", "property": "refractive index and optical absorption", "method": {"name": "r²SCAN by independent particles, moved to HSE06's gap, without excitons, local fields, phonons or spin–orbit coupling", "program": "dft", "known_error": "In our tests on 54 crystals with direct gaps over 1.2 eV, it missed the refractive index measured below the gap by 3% on average, while Abbe numbers were about a quarter too high, and absorption near the edge was often only half the measured."}, "notes": ["The onsets share the error of HSE06's gap. In our tests on 150 semiconductors to which it gave 1 to 4 eV, HSE06 missed the measured gap by 0.3 eV on average, and was up to about 1 eV too narrow in ionic ones.", "The remaining notes are on the crystal's structure and ground state.", "The gap in r²SCAN is typically 20 to 30% too narrow, by our tests."], "values": {"refractive_index_at_long_wavelengths": 1.72, "electronic_permittivity": 2.94, "refractive_index_at_589_nm": 1.76, "refractive_index_at_589_nm_by_polarisation": {"across c": 1.75, "along c": 1.77}, "birefringence_at_long_wavelengths": 0.018, "birefringence_at_589_nm": 0.02, "abbe_number": 25, "onset_of_direct_absorption_at_1_per_μm_eV": 4.33, "onset_above_band_gap_eV": 0.45, "onset_of_direct_absorption_at_10_per_μm_eV": 5.03, "direct_absorption_at_589_nm_per_μm": 0, "efficiency_of_an_ideal_solar_cell_0.5_μm_thick_by_direct_absorption_percent": 0.0}, "structure": {"cell": {"a": 7.776, "c": 5.773}, "sites": [["Rb", "2a", 0, 0, 0], ["Rb", "4h", 0.1785, 0.6785, 0.5], ["Si", "2d", 0, 0.5, 0], ["H", "2b", 0, 0, 0.5], ["H", "4g", 0.1456, 0.6456, 0], ["H", "8k", 0.397, 0.897, 0.1991]], "relaxed_in": "r²SCAN", "starting_structure": "a calculated one from the Alexandria database"}, "ground_state": {"method": "r²SCAN", "program": "dft", "energy_above_hull_meV_per_atom": 10, "magnetic_order": "none"}, "notes_on_the_results": {"notes": ["Every transition is moved up by 0.62 eV, which makes the least direct gap 4.17 eV, as in HSE06. The band gap in HSE06 is 3.88 eV, and without phonons nothing is absorbed between the two.", "The transition across r²SCAN's least direct gap, at Z, is forbidden or nearly so: its Kane energy 2|p|²/m is under 0.01 eV. The first transition at that point whose mean Kane energy is 1 eV or more lies 0.86 eV higher.", "Some polarisation reaches 1 per μm at 4.23 eV, and at 4.42 eV all of them do, a spread of 0.19 eV. By axis, it is first reached at 4.42 eV across c and 4.23 eV along c.", "Up to 11 eV, the mean ε₂, smoothed by 0.1 eV, has peaks of 2.5 at 5.4 eV, 2.7 at 6.6 eV, 4.2 at 7.4 eV and 2.6 at 9.8 eV."]}, "run_times": {"this_property": ["HSE06 single point (22 atoms, 16 k-points): 6 s on 16 vCPUs (AMD EPYC).", "r²SCAN single point with independent-particle optics (22 atoms, 48 k-points, 12-point k-mesh for the optics, 110 bands, k·p interpolation between the k-points): 45 s on 4 vCPUs (Intel Xeon).", "r²SCAN single point with independent-particle optics (22 atoms, 48 k-points, 1 k-point for the optics, 41 empty bands): 17 s on 4 vCPUs (Intel Xeon).", "Together these used 5.7 vCPU-minutes."]}}